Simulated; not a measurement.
{"formula": "RbSF5", "space_group": "Pnma", "property": "band gap under pressure", "method": {"name": "r²SCAN, from cells of slightly less and more volume with the shape and atoms relaxed, at 0 K", "program": "dft", "known_error": "In our tests of r²SCAN on nine mostly stiff crystals without moments, the gap's dE/d ln V was on average 1.0 eV from the measured one and its dE/dP 7 meV per GPa, though a soft crystal's error per GPa can be many times that."}, "notes": ["The remaining notes are on the crystal's structure and ground state.", "The gap of a halide in r²SCAN is typically 25 to 35% too narrow, by our tests."], "structure": {"cell": {"a": 9.845, "b": 6.105, "c": 7.652}, "sites": [["Rb", "4c", 0.1581, 0.25, 0.1515], ["S", "4c", 0.0951, 0.25, 0.651], ["F", "4c", 0.2508, 0.25, 0.7138], ["F", "8d", 0.0746, 0.0447, 0.8123], ["F", "8d", 0.1469, 0.0508, 0.5029]], "relaxed_in": "r²SCAN", "starting_structure": "a measured one from the Crystallography Open Database"}, "values": {"gap_slope_with_pressure_meV_per_GPa": -74.9, "gap_slope_with_log_volume_eV": 1.13, "least_direct_gap_slope_with_log_volume_eV": 1.13, "hydrostatic_bulk_modulus_GPa": 15.1}, "ground_state": {"method": "r²SCAN", "program": "dft", "energy_above_hull_meV_per_atom": 0, "band_gap_eV": 5.38, "magnetic_order": "none"}, "notes_on_the_results": {"notes": ["With 2% less and more volume (steps of 0.02 in ln V), and the shape and atoms relaxed, the pressure changes by +0.32 and −0.28 GPa, which is a bulk modulus of 15.1 GPa. Each 1% of volume changes a by 0.54%, b by 0.31% and c by 0.15%.", "The r²SCAN gap changes by −22 meV when squeezed and by +23 meV when stretched, so dE/d ln V is 1.13 eV and dE/dP is −74.9 meV per GPa.", "The gap stays direct, so the least direct gap has nearly the same slope."]}, "run_times": {"this_property": ["r²SCAN relaxation in a fixed cell, 8 runs (28 atoms, 80 k-points): from 11 s (2 steps) to 31 s (6 steps) on 16 vCPUs (AMD EPYC), summing to 2.6 min.", "r²SCAN single point with band energies, 3 runs (28 atoms, 24 k-points, bands at 52 k-points): 11 to 13 s each on 16 vCPUs (AMD EPYC), summing to 36 s.", "Together these used 51 vCPU-minutes."]}}